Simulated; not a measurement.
{"formula": "CdTcO4Cl", "space_group": "C2/m", "property": "relaxed structure and formation energy", "method": {"name": "r²SCAN", "program": "dft", "known_error": "On oxides and halides in our tests, it missed measured formation enthalpies by 0.07 eV per atom and volumes by 1% on average. Its competing phases and elements may have used any of our builds. Put on one zero, their energies agreed within 0.13 meV per atom in nine of ten, but about one magnetic run in fifty ended in another state."}, "notes": ["The hull is built from a list of measured and predicted phases of these elements, in the same method. Most of those were relaxed by a learned potential and then loosely by DFT, which in a few left the potential's cell as it was.", "In our tests the cohesive energies of 22 transition metals missed by 0.4 eV per atom on average, and a compound carries its elements' errors in proportion.", "The density takes Tc's mass number as 98.", "A label such as O1 counts that element's sites, in the structure's order.", "The formation energy is relative to hcp Cd, hcp Tc, O₂ molecules and Cl₂ molecules.", "Our list of phases has no other structure of this formula, so none was compared.", "Technetium has no stable isotope, so this crystal is radioactive.", "The gap in r²SCAN is typically 20 to 30% too narrow, by our tests."], "structure": {"cell": {"a": 9.101, "b": 7.322, "c": 9.795, "beta": 119.74}, "sites": [["Cd", "4i", 0.1589, 0, 0.2004], ["Tc", "4i", 0.353, 0, 0.6558], ["O", "4i", 0.2035, 0, 0.4597], ["O", "4i", 0.4499, 0, 0.3264], ["O", "8j", 0.1725, 0.3101, 0.2567], ["Cl", "4i", 0.1597, 0, 0.9422]], "relaxed_in": "r²SCAN", "before_relaxation": {"source": "a calculated one from the Alexandria database", "space_group": "C2/m", "cell": {"a": 9.927, "b": 7.54, "c": 9.276, "beta": 118.41}, "sites": [["Cd", "4i", 0.1699, 0, 0.1922], ["Tc", "4i", 0.3754, 0, 0.6805], ["O", "4i", 0.2475, 0, 0.4708], ["O", "4i", 0.4373, 0, 0.289], ["O", "8j", 0.1566, 0.3129, 0.231], ["Cl", "4i", 0.119, 0, 0.9001]]}}, "values": {"formation_energy_eV_per_atom": -1.456, "energy_above_hull_meV_per_atom": 10, "cohesive_energy_eV_per_atom": 4.31, "band_gap_eV": 2.66, "gap_is_direct": false, "least_direct_gap_eV": 2.68, "density_g_per_cm3": 3.63, "volume_Å3_per_atom": 20.24, "magnetic_order": "none", "dimensions_of_bonding": 3, "is_polar": false, "nearest_neighbours_Å": {"Tc–O": 1.71, "Cd–O": 2.3, "Cd–Cl": 2.52}, "neighbours": {"Cd": "4 O (1 at 2.30, 2 at 2.33 and 1 at 2.36 Å) and 2 Cl at 2.52 and 2.53 Å [CdO₄Cl₂ octahedron, angles 78 to 102°]", "Tc": "4 O (3 at 1.71 and 1 at 1.72 Å) [TcO₄ tetrahedron]", "O1": "1 Tc at 1.72 Å and 1 Cd at 2.36 Å (Tc–O–Cd 145°)", "O2": "1 Tc at 1.71 Å and 1 Cd at 2.30 Å (Tc–O–Cd 157°)", "O3": "1 Tc at 1.71 Å and 1 Cd at 2.33 Å (Tc–O–Cd 155°)", "Cl": "2 Cd at 2.52 and 2.53 Å (89° apart)"}, "shortest_distances_of_other_pairs_Å": {"Cd–Cd": 3.54, "Cd–Tc": 3.9}, "lowest_mixture_of_other_formulas": [{"formula": "CdTc2O8", "space_group": "P-3m1", "share_of_atoms": 0.786, "formation_energy_eV_per_atom": -1.49, "structure_is_from": "OQMD"}, {"formula": "CdCl2", "space_group": "R-3m", "share_of_atoms": 0.214, "formation_energy_eV_per_atom": -1.378, "structure_is_from": "the Materials Project"}], "energy_above_that_mixture_meV_per_atom": 10}, "notes_on_the_results": {"notes": ["DFT reaches this structure both by itself and after a learned potential has taken the relaxation's first steps. No distortion of lower symmetry was looked for, except any that an order of spins or orbitals brings, so the crystal may be unstable against one.", "Through its 4 O and 2 Cl, Cd shares an edge with 1 Cd, and corners with 4 Tc. Through its 4 O, Tc shares corners with 4 Cd.", "No moments survive from a start with parallel spins.", "The band gap is indirect, from the zone-boundary point k = (1, 0, −0.5) to a point near k = (0.7, 0, −0.15). At their nearest, the two edges' k-points lie 0.25 Å⁻¹ apart. The least direct gap lies at the zone-boundary point k = (1, 0, −0.5). Here k is in the reciprocal axes of the conventional cell."]}, "run_times": {"relaxation_and_ground_state": ["The learned potential PET-MAD, first guess at the structure, which DFT may not use (14 atoms): 13 s on 4 vCPUs (Intel Xeon).", "r²SCAN single point, 3 runs (14 atoms): from 14 s (144 k-points) to 30 s (32 k-points, spin-polarised) on 4 vCPUs, summing to 62 s.", "r²SCAN relaxation, 3 runs (14 atoms): from 5 s (45 k-points, 2 steps) to 14 s (45 k-points, 9 steps) on 16 vCPUs, summing to 25 s.", "r²SCAN relaxation (14 atoms, 30 k-points, 2 steps): 14 s on 4 vCPUs (Intel Xeon).", "r²SCAN single point with band energies (14 atoms, 45 k-points, bands at 78 k-points): 7 s on 16 vCPUs (AMD EPYC).", "r²SCAN single point with band energies, 2 runs (14 atoms, 45 k-points): 16 s (bands at 15 k-points) and 20 s (bands at 32 k-points) on 4 vCPUs (Intel Xeon).", "Together these used 17 vCPU-minutes."]}}